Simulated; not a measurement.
{"series": "A molecule breaks one of a surface atom's bonds (the proton's relay: none; the surface: Si(100)-(2×1), with one H on each dimer atom; the site: 1; the bond: to *Si (a back bond); the atom's end groups: I₂; the atom's bonds to the solid: 2; the earlier steps: 1 × HI)", "what_changes": "the etchant", "about": "These values are gathered from the members' own records, and the series may have further members that aren't given here. A pair of members is compared in the methods that have both. The methods disagree on it if two put it in opposite orders, each by more than any stated margin, and it's otherwise too close to tell if one is within that margin. Signs are counted likewise. A percentage is null where the mean size is within the margin. Agreement between methods doesn't show that they're right.", "quantities": [{"quantity": "the adsorption energy, in eV", "methods_and_checks": [{"for": ["HI"], "about": "Plane-wave PAW DFT on slabs in VASP 6.6.1, with no zero-point terms. A learned potential proposed the structures, r²SCAN+rVV10 converged them, and any other method is a single point on those. Where 17 saddles from the same search were set against experiments, mostly for small molecules on silicon and metals, r²SCAN+rVV10's energy from the gas was off by 0.38 eV on average (70% of their mean size), and too low in 16. Against seven measured activation energies of eliminations from silanes, halodisilanes and germanes in the gas, r²SCAN+rVV10 with zero-point terms was off by 0.18 eV on average (8%), and missed our mark on the changes between like reactions (0.28 eV off, or about 100% of their mean size). On those molecules ωB97M-V (7%) and CCSD(T) (5%) met our marks. The highest step of one atom's removal didn't predict the measured activation energies of eight whole etches of Si and SiO₂, and missed our mark. Three of those, all by halogens or their atoms, had a stage for which no path to a stable product was found, and the other five were off by 0.8 eV on average (about 80%). These checks, and any counts of repeated searches, are from calculations in our DFT code, another code. The quickest 26 of 28 steps that were searched afresh in both codes had the same sort of outcome, though in one a search found only a part of the path. Their r²SCAN+rVV10 barriers and other energies differed by a mean 0.018 eV (under 2%), and by at most 0.05 eV but for two reaction energies (0.13 and 0.28 eV), whose searches probably found different products. The other 2 weren't compared. RPBE has no dispersion term, so can put a state that dispersion binds, as it does a large adsorbed molecule, far too high. The methods' agreement is therefore also counted without it. A value “on a cluster” is a hybrid's on the slab, corrected to the named method on a cluster that is cut from it, and so isn't independent of that hybrid's."}, {"for": ["I₂"], "about": "Plane-wave PAW DFT on slabs in VASP 6.6.1, with no zero-point terms. A learned potential proposed the structures, r²SCAN+rVV10 converged them, and any other method is a single point on those. Where 17 saddles from the same search were set against experiments, mostly for small molecules on silicon and metals, r²SCAN+rVV10's energy from the gas was off by 0.38 eV on average (70% of their mean size), and too low in 16. Against seven measured activation energies of eliminations from silanes, halodisilanes and germanes in the gas, r²SCAN+rVV10 with zero-point terms was off by 0.18 eV on average (8%), and missed our mark on the changes between like reactions (0.28 eV off, or about 100% of their mean size). On those molecules ωB97M-V (7%) and CCSD(T) (5%) met our marks. The highest step of one atom's removal didn't predict the measured activation energies of eight whole etches of Si and SiO₂, and missed our mark. Three of those, all by halogens or their atoms, had a stage for which no path to a stable product was found, and the other five were off by 0.8 eV on average (about 80%). These checks, and any counts of repeated searches, are from calculations in our DFT code, another code. The quickest 26 of 28 steps that were searched afresh in both codes had the same sort of outcome, though in one a search found only a part of the path. Their r²SCAN+rVV10 barriers and other energies differed by a mean 0.018 eV (under 2%), and by at most 0.05 eV but for two reaction energies (0.13 and 0.28 eV), whose searches probably found different products. The other 2 weren't compared. RPBE has no dispersion term, so can put a state that dispersion binds, as it does a large adsorbed molecule, far too high. The methods' agreement is therefore also counted without it."}], "members": [{"member": "HI", "note": "Its own record lists a doubt.", "r²SCAN+rVV10": -0.19, "HSE06-D3(BJ)": -0.29, "rev-vdW-DF2": -0.24, "RPBE": 0.03, "ωB97M-V on a cluster": -0.22}, {"member": "I₂", "note": "Its own record lists a doubt. A search for the etchant's first reaction there has a record of its own.", "r²SCAN+rVV10": -0.53, "HSE06-D3(BJ)": -0.7, "rev-vdW-DF2": -0.61, "RPBE": 0.14}], "agreement": {"margin": 0.03, "all methods but RPBE and ωB97M-V on a cluster": {"on_each_member's_sign": {"agree": 2, "disagree": 0}, "on_each_pair's_order": {"agree": 1, "disagree": 0}}, "all methods": {"on_each_member's_sign": {"agree": 0, "disagree": 1, "too_close_to_tell": 1}, "on_each_pair's_order": {"agree": 0, "disagree": 1}}, "HSE06-D3(BJ) against r²SCAN+rVV10": {"on_each_member's_sign": {"agree": 2, "disagree": 0}, "on_each_pair's_order": {"agree": 1, "disagree": 0}, "mean_difference": -0.135, "mean_absolute_difference_as_percent_of_the_mean_size": 37.5, "mean_absolute_difference_in_changes_between_members_as_percent_of_their_mean_size": 20.6}, "rev-vdW-DF2 against r²SCAN+rVV10": {"on_each_member's_sign": {"agree": 2, "disagree": 0}, "on_each_pair's_order": {"agree": 1, "disagree": 0}, "mean_difference": -0.065, "mean_absolute_difference_as_percent_of_the_mean_size": 18.1, "mean_absolute_difference_in_changes_between_members_as_percent_of_their_mean_size": 8.8}, "RPBE against r²SCAN+rVV10": {"on_each_member's_sign": {"agree": 0, "disagree": 1, "too_close_to_tell": 1}, "on_each_pair's_order": {"agree": 0, "disagree": 1}, "mean_difference": 0.445, "mean_absolute_difference_as_percent_of_the_mean_size": 123.6, "mean_absolute_difference_in_changes_between_members_as_percent_of_their_mean_size": 132.4}}}, {"quantity": "the reaction energy, in eV", "methods_and_checks": [{"for": ["HI"], "about": "Plane-wave PAW DFT on slabs in VASP 6.6.1, with no zero-point terms. A learned potential proposed the structures, r²SCAN+rVV10 converged them, and any other method is a single point on those. Where 17 saddles from the same search were set against experiments, mostly for small molecules on silicon and metals, r²SCAN+rVV10's energy from the gas was off by 0.38 eV on average (70% of their mean size), and too low in 16. Against seven measured activation energies of eliminations from silanes, halodisilanes and germanes in the gas, r²SCAN+rVV10 with zero-point terms was off by 0.18 eV on average (8%), and missed our mark on the changes between like reactions (0.28 eV off, or about 100% of their mean size). On those molecules ωB97M-V (7%) and CCSD(T) (5%) met our marks. The highest step of one atom's removal didn't predict the measured activation energies of eight whole etches of Si and SiO₂, and missed our mark. Three of those, all by halogens or their atoms, had a stage for which no path to a stable product was found, and the other five were off by 0.8 eV on average (about 80%). These checks, and any counts of repeated searches, are from calculations in our DFT code, another code. The quickest 26 of 28 steps that were searched afresh in both codes had the same sort of outcome, though in one a search found only a part of the path. Their r²SCAN+rVV10 barriers and other energies differed by a mean 0.018 eV (under 2%), and by at most 0.05 eV but for two reaction energies (0.13 and 0.28 eV), whose searches probably found different products. The other 2 weren't compared. RPBE has no dispersion term, so can put a state that dispersion binds, as it does a large adsorbed molecule, far too high. The methods' agreement is therefore also counted without it. A value “on a cluster” is a hybrid's on the slab, corrected to the named method on a cluster that is cut from it, and so isn't independent of that hybrid's."}, {"for": ["I₂"], "about": "Plane-wave PAW DFT on slabs in VASP 6.6.1, with no zero-point terms. A learned potential proposed the structures, r²SCAN+rVV10 converged them, and any other method is a single point on those. Where 17 saddles from the same search were set against experiments, mostly for small molecules on silicon and metals, r²SCAN+rVV10's energy from the gas was off by 0.38 eV on average (70% of their mean size), and too low in 16. Against seven measured activation energies of eliminations from silanes, halodisilanes and germanes in the gas, r²SCAN+rVV10 with zero-point terms was off by 0.18 eV on average (8%), and missed our mark on the changes between like reactions (0.28 eV off, or about 100% of their mean size). On those molecules ωB97M-V (7%) and CCSD(T) (5%) met our marks. The highest step of one atom's removal didn't predict the measured activation energies of eight whole etches of Si and SiO₂, and missed our mark. Three of those, all by halogens or their atoms, had a stage for which no path to a stable product was found, and the other five were off by 0.8 eV on average (about 80%). These checks, and any counts of repeated searches, are from calculations in our DFT code, another code. The quickest 26 of 28 steps that were searched afresh in both codes had the same sort of outcome, though in one a search found only a part of the path. Their r²SCAN+rVV10 barriers and other energies differed by a mean 0.018 eV (under 2%), and by at most 0.05 eV but for two reaction energies (0.13 and 0.28 eV), whose searches probably found different products. The other 2 weren't compared. RPBE has no dispersion term, so can put a state that dispersion binds, as it does a large adsorbed molecule, far too high. The methods' agreement is therefore also counted without it."}], "members": [{"member": "HI", "note": "Its own record lists a doubt.", "r²SCAN+rVV10": -0.59, "HSE06-D3(BJ)": -0.57, "rev-vdW-DF2": -0.58, "RPBE": -0.14, "ωB97M-V on a cluster": -0.62}, {"member": "I₂", "note": "Its own record lists a doubt. A search for the etchant's first reaction there has a record of its own.", "r²SCAN+rVV10": 0.18, "HSE06-D3(BJ)": -0.01, "rev-vdW-DF2": 0.03, "RPBE": 0.93}], "agreement": {"margin": 0.03, "all methods but RPBE and ωB97M-V on a cluster": {"on_each_member's_sign": {"agree": 1, "disagree": 0, "too_close_to_tell": 1}, "on_each_pair's_order": {"agree": 1, "disagree": 0}}, "all methods": {"on_each_member's_sign": {"agree": 1, "disagree": 0, "too_close_to_tell": 1}, "on_each_pair's_order": {"agree": 1, "disagree": 0}}, "HSE06-D3(BJ) against r²SCAN+rVV10": {"on_each_member's_sign": {"agree": 1, "disagree": 0, "too_close_to_tell": 1}, "on_each_pair's_order": {"agree": 1, "disagree": 0}, "mean_difference": -0.085, "mean_absolute_difference_as_percent_of_the_mean_size": 27.3, "mean_absolute_difference_in_changes_between_members_as_percent_of_their_mean_size": 27.3}, "rev-vdW-DF2 against r²SCAN+rVV10": {"on_each_member's_sign": {"agree": 1, "disagree": 0, "too_close_to_tell": 1}, "on_each_pair's_order": {"agree": 1, "disagree": 0}, "mean_difference": -0.07, "mean_absolute_difference_as_percent_of_the_mean_size": 20.8, "mean_absolute_difference_in_changes_between_members_as_percent_of_their_mean_size": 20.8}, "RPBE against r²SCAN+rVV10": {"on_each_member's_sign": {"agree": 2, "disagree": 0}, "on_each_pair's_order": {"agree": 1, "disagree": 0}, "mean_difference": 0.6, "mean_absolute_difference_as_percent_of_the_mean_size": 155.8, "mean_absolute_difference_in_changes_between_members_as_percent_of_their_mean_size": 39.0}}}]}